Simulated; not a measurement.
{"formula": "TlAl2Br8", "space_group": "C2/m", "property": "relaxed structure and formation energy", "method": {"name": "r²SCAN+rVV10", "program": "our DFT code", "known_error": "On crystals of molecules or chains in our tests, it missed measured formation enthalpies by 0.07 eV per atom and volumes by 3% on average. Its competing phases and elements may have used any of our builds. Put on one zero, their energies agreed within 0.13 meV per atom in nine of ten, but about one magnetic run in fifty ended in another state."}, "notes": ["The values with spin–orbit coupling rest on a further run, with no atom moved and the spins started along c. All the others leave it out. In our tests on six compounds, our DFT code and VASP differed by 0.01 eV per atom on average in the coupling's effect on the formation energy.", "The hull is built from a list of measured and predicted phases of these elements, in the same method. Most of those were relaxed by a learned potential and then loosely by DFT, which in a few left the potential's cell as it was.", "Without spin–orbit coupling, which lowers free atoms of Tl, Pb, Bi and Po, the cohesive energy is too high.", "The states at the Fermi level are averaged over about 0.1 eV.", "A label such as Br1 counts that element's sites, in the structure's order.", "The formation energy is relative to hcp Tl, fcc Al and solid Br₂.", "Our list of phases has no other structure of this formula, so none was compared.", "Without a U, r²SCAN+rVV10 can turn an insulating oxide or halide with moments into a metal.", "r²SCAN+rVV10 can give a metal moments that are too large, or that the real one lacks, and can choose the wrong order."], "caution": "Some of these results are doubtful; see the notes after them.", "values": {"formation_energy_eV_per_atom": -1.059, "energy_above_hull_meV_per_atom": 55, "cohesive_energy_eV_per_atom": 3.03, "band_gap_eV": 0.0, "states_at_fermi_level_per_eV_per_atom": 0.38, "unenhanced_sommerfeld_coefficient_mJ_per_K2_per_mol_of_atoms": 0.88, "density_g_per_cm3": 4.1, "volume_Å3_per_atom": 33.04, "magnetic_order": "ferromagnetic", "kind_of_order_is_decided_in_this_method": true, "net_moment_μB_per_formula_unit": 0.64, "formation_energy_with_spin_orbit_eV_per_atom": -1.045, "band_gap_with_spin_orbit_eV": 0.0, "states_at_fermi_level_with_spin_orbit_per_eV_per_atom": 0.38, "dimensions_of_bonding": 1, "is_polar": false, "nearest_neighbours_Å": {"Al–Br": 2.27, "Tl–Br": 2.98}, "neighbours": {"Tl": "6 Br (2 at 2.98 and 4 at 3.01 Å) [TlBr₆ octahedron, angles 76 to 104°]", "Al": "4 Br (1 at 2.27 and 3 at 2.34 Å) [AlBr₄ tetrahedron, angles 105 to 113°]", "Br1": "1 Al at 2.34 Å and 1 Tl at 2.98 Å (Al–Br–Tl 122°)", "Br2": "1 Al at 2.27 Å", "Br3": "1 Al at 2.34 Å and 1 Tl at 3.01 Å (Al–Br–Tl 88°)"}, "shortest_distances_of_other_pairs_Å": {"Tl–Al": 3.74}, "lowest_mixture_of_other_formulas": [{"formula": "AlBr3", "space_group": "C2/m", "share_of_atoms": 0.545, "formation_energy_eV_per_atom": -1.246, "structure_is_by_analogy": true}, {"formula": "TlAlBr4", "space_group": "P2/c", "share_of_atoms": 0.273, "formation_energy_eV_per_atom": -1.209, "structure_is_from": "the Materials Project"}, {"formula": "TlBr3", "space_group": "C2/m", "share_of_atoms": 0.182, "formation_energy_eV_per_atom": -0.577, "structure_is_by_analogy": true}], "energy_above_that_mixture_meV_per_atom": 55}, "structure": {"cell": {"a": 13.838, "b": 8.031, "c": 6.592, "beta": 97.23}, "sites": [["Tl", "2a", 0, 0, 0], ["Al", "4i", 0.1878, 0, 0.6385], ["Br", "4i", 0.1854, 0, 0.2834], ["Br", "4i", 0.347, 0, 0.7717], ["Br", "8j", 0.1019, 0.2308, 0.7365]], "relaxed_in": "r²SCAN+rVV10", "before_relaxation": {"source": "a calculated one from the Alexandria database", "space_group": "C2/m", "cell": {"a": 13.57, "b": 10.064, "c": 6.745, "beta": 98.93}, "sites": [["Tl", "2a", 0, 0, 0], ["Al", "4i", 0.2007, 0, 0.6569], ["Br", "4i", 0.1943, 0, 0.3055], ["Br", "4i", 0.3657, 0, 0.7901], ["Br", "8j", 0.1146, 0.1865, 0.7533]]}}, "notes_on_the_results": {"notes": ["DFT reaches this structure both by itself and after a learned potential has taken the relaxation's first steps. No distortion of lower symmetry was looked for, except any that an order of spins or orbitals brings, so the crystal may be unstable against one.", "The crystal's relaxation moved far from the starting structure.", "Through its 6 Br, Tl shares edges with 2 Al, and corners with 2 Al. Through its 4 Br, Al shares an edge with 1 Tl, and a corner with 1 Tl.", "The strongest bonds, judged by their lengths, form chains, and the shortest contact between those is Br–Br at 3.67 Å.", "The AlBr₃ in the mixture lies 26 meV per atom below a measured form, which is in space group P2_1/c (COD 1557154).", "Its Fermi level lies about 0.4 eV above a gap of about 0.5 eV, with 1 electron between them for every 11 atoms, and about 0.3 eV below a gap of about 3.7 eV, with 1 hole between them for every 11 atoms.", "By the formula's charges, its Tl has a partly filled s shell, so in the real crystal those ions may split into two valences, and have no moments. In our tests the lowest forms of BaBiO₃, SrBiO₃ and BiO₂ had two Bi sites and no moments."]}, "run_times": {"relaxation_and_ground_state": ["The learned potential PET-MAD, first guess at the structure, which DFT may not use (11 atoms): 14 s on 4 vCPUs (AMD EPYC).", "Our DFT code, r²SCAN+rVV10 single point, 3 runs (11 atoms): from 7 s (24 k-points, spin-polarised) to 24 s (30 k-points, spin-polarised) on 4 vCPUs, summing to 45 s.", "Our DFT code, r²SCAN+rVV10 single point, 7 runs (spin-polarised, light settings): from 6 s (11 atoms, 50 k-points) to 15 s (22 atoms, 24 k-points) on 16 vCPUs (Intel Xeon), summing to 78 s.", "Our DFT code, r²SCAN+rVV10 relaxation, 5 runs (11 atoms): from 7 s (48 k-points, spin-polarised, 2 steps) to 29 s (256 k-points, spin-polarised, 2 steps) on 16 vCPUs, summing to 1.7 min.", "Our DFT code, r²SCAN+rVV10 single point with band energies, 2 runs (11 atoms, 256 k-points, spin-polarised): 19 s (bands at 21 k-points) and 40 s (bands at 205 k-points) on 16 vCPUs (Intel Xeon).", "Our DFT code, r²SCAN+rVV10 single point with density of states (11 atoms, 50 k-points, 400-point k-mesh for the density of states, spin-polarised): 15 s on 16 vCPUs (Intel Xeon).", "Our DFT code, r²SCAN+rVV10+SOC single point with density of states (11 atoms, 50 k-points, 400-point k-mesh for the density of states): 48 s on 16 vCPUs (Intel Xeon).", "Together these used 85 vCPU-minutes."]}}